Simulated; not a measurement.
{"material": "I4/mmm Gd₂BiO₂(001) on I4/mcm W₂B(001)", "family": "joints between two conductors", "design": {"substrate": "W2B", "film": "Gd2BiO2", "fit": 1}, "method": "One abrupt interface between two stoichiometric slabs in vacuum, at 0 K, with the film strained to the substrate. Indices are on the axes of each space group's standard setting. Each crystal was relaxed beforehand in r²SCAN+rVV10 in VASP. The learned potential PET-MAD ranked its faces and endings, and with D3 chose the arrangement, and but for magnetic metals and some other magnets set the film's thinning and inner displacements and each slab's far face, which DFT holds as they are. r²SCAN+rVV10 in our DFT code (PAW, 480 eV, dipole correction) relaxed up to 6 Å on each side of the interface, and the same atoms of each slab alone, for up to three pairs of endings. The values are those of the pair with the highest work of separation less the cost of its two cuts, which is the potential's less what the bare slabs gain in DFT.", "check_against_measurements": {"summary": "The works were compared with published values for 30 pairs. The 6 pairs of solid elements, whose values rest on estimated surface energies, were 0.27 J/m² off (root mean square), but the 24 of a metal on a carbide, nitride or boride, mostly measured as liquid drops and then raised by 28% (the median by which the solid metals' calculated surface energies exceed their liquids' measured surface tensions), were 1.3 J/m² too high on average, and their differences hardly beat predicting none (1.15 against 1.26 J/m²). The work functions of 41 faces, nearly all of elements, were 0.31 eV off, and 0.11 eV too low on average. Works between other compounds, and the distance, are unchecked. About a fifth of the library was added after this comparison: most of its magnets, ordered alloys and semimetals, every crystal of over 24 atoms, and those with Pr, Nd or a noble gas.", "properties": {"work of separation": {"bar": "missed, with an error in a change of 1.18 J/m², against a bar of 0.45 and 1.44 for predicting no change", "least_change_taken_as_resolved": "1.45 J/m²"}, "contact potential": {"bar": "missed, with an error in a change of 0.41 eV, against a bar of 0.30 and 0.82 for predicting no change", "least_change_taken_as_resolved": "0.45 eV"}}}, "known_limit": "Where our DFT code holds a lanthanide's 4f shell in the core, it uses pslibrary's PAW files with an added f projector. That projector was set by agreement with VASP, so a repeat in VASP isn't wholly independent.", "warnings": ["The 4f electrons of Gd are held in the core, as for a trivalent atom, by pslibrary's PAW files with an added f projector that was set by agreement with VASP.", "Nothing tests how far the two crystals would react in time, or whether this interface could be grown. Other faces, endings or oxygen contents can give very different values."], "substrate": {"formula": "W2B", "space_group": "I4/mcm", "lattice_lengths_A": [5.542, 5.542, 4.753], "face": "(001)", "cells_in_the_ending": 1, "outer_planes_before_relaxing": "W₄, B₂ at 1.2 Å, W₄ at 2.4 Å", "on_the_relaxed_bare_face": "each element's outermost atom lies at a depth of 0.0 Å for W and 0.8 Å for B", "bare_work_function_eV": 5.16}, "film": {"formula": "Gd2BiO2", "space_group": "I4/mmm", "lattice_lengths_A": [3.882, 3.882, 13.511], "face": "(001)", "cells_in_the_ending": 1, "outer_planes_before_relaxing": "Bi, Gd at 2.3 Å", "on_the_relaxed_bare_face": "each element's outermost atom lies at a depth of 0.0 Å for Bi, 2.5 Å for Gd and 3.6 Å for O", "note": "The lattice lengths are the unstrained crystal's, and the bare levels the strained film's.", "bare_work_function_eV": 5.06}, "fit": "2 cells of Gd₂BiO₂(001) on 1 of W₂B(001), with [110] along [010], in 30.7 Å² and 50 atoms; the film is strained by +0.9% and +0.9% in the plane and −0.4% along its normal", "values": {"work_of_separation_J_per_m2": 3.73, "shortest_distance_across_A": 2.9, "contact_potential_eV": -0.1}, "standard_errors": {}, "definitions": {"work_of_separation_J_per_m2": "The energy to part the interface into two relaxed slabs, with the film still strained.", "shortest_distance_across_A": "The shortest distance between an atom of the substrate and one of the film.", "contact_potential_eV": "The film's work function less the substrate's, on the bare faces that join."}, "search": ["the learned potential PET-MAD, with D3's dispersion, relaxed 48 placings of 6 pairs of endings, and has a work of separation of 3.83 J/m² for this one", "W₂B ends, before relaxing and in one cell of its face, in W₄, B₂ at 1.2 Å, W₄ at 2.4 Å", "Gd₂BiO₂ ends, before relaxing and in one cell of its face, in Bi, Gd at 2.3 Å", "the potential has no spin, and was given Y in place of Gd"], "other_endings": ["in the same DFT with W₂B ending in B₂, W₄ at 1.2 Å, B₂ at 2.4 Å and Gd₂BiO₂ ending in Gd, O₂ at 1.1 Å, Gd at 2.3 Å, which ranks 0.78 J/m² behind: contact potential −1.15 eV and work of separation 3.03 J/m², with a bare work function of 5.11 eV for W₂B, a bare work function of 3.96 eV for Gd₂BiO₂ and Gd–W nearest across (its joined cell's furthest atom, of B, moved 0.32 Å)", "in the same DFT with W₂B ending in B, W₄ at 1.2 Å, B₂ at 2.4 Å (the cut goes through a plane of B₂, and leaves it partly filled, with B) and Gd₂BiO₂ ending in Gd, O₂ at 1.1 Å, Gd at 2.3 Å, which ranks 0.93 J/m² behind: contact potential −1.16 eV and work of separation 2.94 J/m², with a bare work function of 5.12 eV for W₂B, a bare work function of 3.96 eV for Gd₂BiO₂ and Gd–W nearest across (its joined cell's furthest atom, of B, moved 0.34 Å)"], "bonding": "shortest distance across 2.90 Å (Bi–W, the film's atom first); contacts within 1.17 times their covalent radii and 0.7 Å of both atoms' shortest: Bi–W 26.0 per nm² at 2.90 Å", "structure": {"cell_A": [[5.542, 0.0, 0.0], [0.0, 5.542, 0.0], [0.0, 0.0, 35.84]], "symbols": "B B W W W W B B W W W W B B W W W W B B W W W W B B W W W W Gd O O Gd Bi Gd O O Gd Bi Gd O O Gd Bi Gd O O Gd Bi", "substrate_atoms": 30, "positions_from_the_learned_potential_A": [[2.77, 2.77, 6.61], [0.0, 0.0, 6.61], [1.82, 0.95, 7.33], [3.73, 4.59, 7.33], [4.59, 1.82, 7.33], [0.96, 3.72, 7.33], [0.0, 5.54, 8.54], [2.77, 2.77, 8.54], [4.59, 3.72, 9.69], [0.95, 1.82, 9.69], [1.82, 4.59, 9.69], [3.72, 0.95, 9.69], [2.77, 2.77, 10.91], [0.0, 5.54, 10.91], [1.84, 0.94, 12.06], [3.71, 4.61, 12.06], [4.61, 1.84, 12.06], [0.93, 3.7, 12.06], [0.0, 5.54, 13.22], [2.77, 2.77, 13.24], [4.6, 3.71, 14.44], [0.94, 1.83, 14.44], [1.83, 4.6, 14.44], [3.71, 0.94, 14.44], [2.77, 2.77, 15.58], [5.54, 5.54, 15.59], [1.81, 0.97, 16.77], [3.73, 4.58, 16.78], [4.58, 1.81, 16.78], [0.96, 3.73, 16.77], [2.77, 5.54, 29.23], [4.16, 4.15, 28.3], [1.39, 4.15, 28.3], [2.77, 2.76, 27.09], [2.77, 5.53, 25.05], [2.77, 2.76, 22.9], [1.38, 4.15, 21.81], [4.15, 4.15, 21.81], [2.77, 5.53, 20.74], [2.77, 2.77, 18.81], [0.0, 2.76, 29.23], [1.39, 1.38, 28.3], [4.16, 1.38, 28.3], [0.0, 5.53, 27.09], [5.54, 2.76, 25.05], [5.54, 5.54, 22.9], [4.15, 1.38, 21.81], [1.38, 1.38, 21.81], [5.54, 2.76, 20.74], [5.54, 5.53, 18.81]], "relaxed_positions_A": [[2.77, 2.77, 6.61], [0.0, 0.0, 6.61], [1.82, 0.95, 7.33], [3.73, 4.59, 7.33], [4.59, 1.82, 7.33], [0.96, 3.72, 7.33], [0.0, 5.54, 8.54], [2.77, 2.77, 8.54], [4.59, 3.72, 9.69], [0.95, 1.82, 9.69], [1.82, 4.59, 9.69], [3.72, 0.95, 9.69], [2.77, 2.77, 10.91], [0.0, 5.54, 10.91], [1.83, 0.94, 12.07], [3.71, 4.6, 12.07], [4.6, 1.83, 12.07], [0.94, 3.71, 12.07], [0.0, 5.54, 13.24], [2.77, 2.77, 13.25], [4.6, 3.72, 14.46], [0.94, 1.82, 14.46], [1.82, 4.6, 14.46], [3.72, 0.94, 14.46], [2.77, 2.77, 15.63], [5.54, 5.54, 15.64], [1.79, 0.98, 16.8], [3.75, 4.55, 16.8], [4.56, 1.79, 16.8], [0.99, 3.75, 16.8], [2.77, 5.54, 29.41], [4.16, 4.15, 28.49], [1.39, 4.15, 28.49], [2.77, 2.77, 27.27], [2.77, 5.54, 25.24], [2.77, 2.77, 23.11], [1.38, 4.15, 21.97], [4.16, 4.15, 21.97], [2.77, 5.54, 20.88], [2.77, 2.77, 18.86], [0.0, 2.77, 29.41], [1.39, 1.38, 28.49], [4.16, 1.38, 28.49], [0.0, 5.54, 27.27], [5.54, 2.76, 25.24], [5.54, 5.54, 23.11], [4.15, 1.38, 21.97], [1.38, 1.38, 21.97], [5.54, 2.77, 20.88], [5.54, 5.54, 18.86]], "largest_force_eV_per_A": 0.022}, "run_times": ["structure search with the learned potential PET-MAD and D3 (50 atoms): 126 s on 16 vCPUs (AMD EPYC).", "r²SCAN+rVV10 relaxation of a slab in our DFT code, 5 runs (20 to 50 atoms): 131 to 927 s each on 16 vCPUs (Intel Xeon).", "r²SCAN+rVV10 single point of a slab in our DFT code, 5 runs (20 to 50 atoms): 70 to 477 s each on 16 vCPUs (Intel Xeon).", "r²SCAN+rVV10 relaxation of a slab in our DFT code, 3 runs (30 atoms): 51 to 82 s each on 16 vCPUs (AMD EPYC, Intel Xeon).", "r²SCAN+rVV10 single point of a slab in our DFT code, 3 runs (30 atoms): 21 to 43 s each on 16 vCPUs (AMD EPYC, Intel Xeon)."]}